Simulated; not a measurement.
{"formula": "LaPt4Sn12", "space_group": "Im-3", "property": "plasma frequency and Fermi velocity", "method": {"name": "r²SCAN", "program": "The DFT code and BoltzTraP2 26.3.1", "known_error": "In our tests on 28 metals, its plasma frequencies missed the measured ones by 13% in the median and were mostly too high, most of all in the magnets Fe and FeSn, at 1.7 and 2.6 times the measured."}, "notes": ["BoltzTraP2 interpolated the bands from 518 irreducible k-points. The sums over the Fermi surface are at 300 K, without spin–orbit coupling. The plasma frequency is Drude's, unscreened. All electrons are taken to have one mean free path λ, which isn't calculated. Correlations that make electrons heavier are left out.", "The remaining notes are on the crystal's structure and ground state.", "r²SCAN puts grey tin, the reference for Sn, about 0.1 eV per atom too far below white tin, the metal (against the real difference in Mehl et al., arXiv:2010.07168). So a metal's formation energy can be about 0.1 eV too high for each Sn atom, as our fit to measured intermetallics also finds, with a wide scatter. That changes its energy above the hull only where elemental Sn is a competing phase."], "values": {"plasma_frequency_eV": 3.29, "rms_fermi_velocity_1e5_m_per_s": 4.58, "resistivity_times_mean_free_path_1e-16_ohm_m2": 23.0}, "structure": {"cell": {"a": 9.454}, "sites": [["La", "2a", 0, 0, 0], ["Pt", "8c", 0.25, 0.25, 0.25], ["Sn", "24g", 0, 0.1583, 0.3449]], "relaxed_in": "r²SCAN", "starting_structure": "a calculated one from the Alexandria database"}, "ground_state": {"method": "r²SCAN", "program": "dft", "energy_above_hull_meV_per_atom": 8, "magnetic_order": "none"}, "notes_on_the_results": {"notes": ["On their own k-mesh, these sums have 0.49 states per eV and atom at the Fermi level."]}, "run_times": {"this_property": ["r²SCAN single point with band energies, 9 runs (17 atoms, 5×5×5 k-mesh): from 10 s (bands at 18 k-points) to 2.8 min (bands at 320 k-points) on 16 vCPUs, summing to 8.3 min.", "BoltzTraP2, band interpolation and Boltzmann transport, 5 runs (17 atoms, 6 bands): from 4 s (18 irreducible k-points) to 8 s (518 irreducible k-points) on 4 vCPUs (AMD EPYC), summing to 25 s.", "Together these used 2.2 vCPU-hours."]}}